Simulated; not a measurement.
{"material": "amorphous Si₃₁Te₅₁S₁₈", "family": "selector and phase-change alloys", "design": {"base": "Te", "second": "S", "second_percent": 18, "third": "Si", "third_percent": 31, "fourth": null, "fourth_percent": 0}, "nominal_atomic_percent": {"S": 18.0, "Si": 31.0, "Te": 51.0}, "method": "One cell of this glass, which learned potentials quenched from the melt and DFT then relaxed. One cell's values scatter about the glass's. The melts were cooled under a load, which was chosen to bring six trial glasses near their measured densities. So fast a quench leaves more disorder than a real glass has, and the composition may really crystallise or unmix. VASP then calculated the cells in r²SCAN+rVV10 at one k-point, without spin. A cell counts as relaxed if no force is over 0.15 eV/Å. A learned potential proposes how the ions follow a strain or a field, and directions in which it slides are pinned. That can leave one cell's modulus a fifth too high. The moduli are Voigt's averages, an upper bound. Neighbours are counted within 0.4 Å of the sum of their covalent radii but not across four-membered rings, and their means are over the atoms. The mean bond length averages each kind of bond's median. The formation energy is from the elements' crystals and molecules, whose runs had their own cutoff and k-meshes, with no correction. The electrons' responses are plain r²SCAN's. The spectrum is of independent electrons on a finer mesh, with the empty bands raised by HSE06's shift. Tauc's line is fitted where α is 100,000 to 400,000 per cm. The index is at 1550 nm, from that spectrum alone. The index leaves out the defects' absorption, below the Tauc gap or under 0.25 eV in r²SCAN. A nearly gapless cell's index can be a fifth from the others'.", "check_against_measurements": {"summary": "Against measurements on chalcogenide films and glasses, this method's mean error, and its root-mean-square error in a change, were: density 3% low and 4% (32 cases, and 1 with no value); Young's modulus 14% low and 20% (32 cases); index 7% high and 11% (18 cases); dielectric constant κ 4% high and 24% (8 cases, and 2 with no value); Tauc gap 22% low and 29% (27 cases). Over amorphous materials of all sorts, they were 1% high and 2% for 50 bond lengths, and 1% high and 13% for 53 coordination numbers. Between like materials the Tauc gap did no better than predicting no change. There were too few cases to judge dielectric constant κ. No formation energy or thermal conductivity was compared.", "properties": {"density": {"bar": "met", "least_change_taken_as_resolved": "10%"}, "Young's modulus": {"bar": "missed, with an error in a change of 20%, against a bar of 13% and 44% for predicting no change", "least_change_taken_as_resolved": "22%"}, "refractive index": {"bar": "missed, with an error in a change of 11%, against a bar of 3.5% and 22% for predicting no change", "least_change_taken_as_resolved": "13%"}, "mean bond length": {"bar": "missed, with an error in a change of 2.7% among films, against a bar of 2% and 22% for predicting no change", "least_change_taken_as_resolved": "4%"}, "mean coordination number": {"bar": "missed, with an error in a change of 13% (15% among films), against a bar of 10% and 69% for predicting no change", "least_change_taken_as_resolved": "17%"}}, "failed": {"Tauc gap, between like materials": "an error in a change of 29%, against a bar of 9% and 24% for predicting no change"}}, "atoms_in_the_cell": {"S": 18, "Si": 31, "Te": 51}, "density_g_per_cm3": 3.865, "youngs_modulus_gpa": 17.645, "mean_coordination": 2.62, "mean_bond_length_angstrom": 2.44, "formation_energy_ev_per_atom": -0.145, "static_dielectric_constant": 7.944, "refractive_index": 2.577, "tauc_gap_ev": 1.621, "bulk_modulus_gpa": 12.255, "shear_modulus_gpa": 7.002, "electronic_dielectric_constant": 6.511, "hse06_gap_between_levels_at_gamma_ev": 1.451, "failures": [], "structure_from_the_learned_potential": {"cubic_cell_side_angstrom": 14.954, "positions_angstrom": {"S": [[11.227, 5.677, 9.345], [0.453, 11.291, 3.602], [2.372, 2.691, 1.317], [13.138, 10.48, 13.226], [3.387, 1.86, 5.202], [8.072, 12.331, 8.567], [9.685, 11.217, 13.969], [11.167, 14.071, 9.556], [6.113, 14.748, 6.657], [9.147, 13.094, 2.268], [2.547, 2.874, 8.212], [6.297, 7.896, 7.814], [9.578, 8.648, 8.89], [10.75, 11.317, 10.759], [9.45, 5.866, 2.047], [8.882, 9.25, 1.676], [14.541, 7.407, 13.338], [3.955, 0.57, 13.683]], "Si": [[4.526, 14.77, 8.144], [12.903, 8.499, 12.421], [2.797, 1.042, 7.102], [0.274, 3.016, 1.712], [4.815, 6.429, 8.372], [13.017, 6.765, 8.897], [7.684, 7.824, 9.458], [7.53, 13.153, 0.819], [4.164, 11.935, 14.619], [9.554, 9.555, 10.842], [2.171, 12.017, 2.547], [14.037, 5.518, 14.208], [1.814, 10.789, 5.19], [11.624, 10.789, 14.772], [7.933, 0.906, 6.977], [2.752, 3.639, 6.218], [11.338, 6.663, 1.347], [10.684, 1.206, 9.405], [10.357, 14.787, 1.659], [3.381, 14.379, 11.949], [10.37, 9.646, 5.26], [1.374, 12.8, 8.286], [9.235, 12.204, 6.755], [12.423, 3.875, 9.459], [8.011, 7.311, 1.384], [9.456, 12.877, 10.104], [3.142, 4.55, 0.593], [3.929, 14.166, 0.403], [11.015, 9.05, 1.377], [14.884, 5.33, 1.453], [8.934, 13.227, 13.874]], "Te": [[13.343, 12.48, 0.646], [12.03, 10.1, 3.424], [0.921, 14.908, 11.585], [1.779, 14.348, 1.688], [11.495, 11.134, 6.965], [0.409, 10.745, 7.263], [1.373, 7.119, 6.872], [5.547, 3.848, 0.491], [8.213, 1.538, 9.4], [6.094, 7.253, 3.0], [10.294, 7.163, 5.769], [5.915, 14.834, 1.805], [2.973, 5.271, 13.114], [7.687, 13.53, 11.757], [5.433, 5.022, 10.346], [0.69, 14.695, 6.793], [2.164, 6.436, 1.945], [7.298, 6.849, 13.915], [0.129, 12.569, 10.463], [2.415, 10.416, 0.638], [6.31, 10.941, 0.533], [14.505, 2.13, 3.941], [10.551, 0.135, 14.115], [8.121, 5.416, 10.034], [2.706, 7.497, 9.273], [0.042, 3.51, 12.959], [12.075, 2.243, 7.567], [8.046, 10.636, 5.169], [11.593, 5.092, 14.343], [7.079, 9.54, 11.225], [0.488, 4.393, 5.324], [12.597, 14.244, 2.673], [13.51, 8.956, 10.012], [8.018, 3.201, 5.861], [14.698, 4.97, 9.512], [9.731, 14.523, 5.844], [4.6, 7.474, 13.842], [10.349, 2.907, 4.464], [4.677, 5.291, 6.119], [13.966, 1.764, 14.892], [4.816, 0.875, 10.413], [2.971, 8.561, 5.145], [6.19, 4.466, 3.041], [3.93, 11.93, 12.095], [12.985, 7.414, 6.446], [13.137, 6.158, 3.05], [10.463, 7.865, 12.565], [9.549, 2.198, 1.921], [3.834, 12.109, 4.486], [11.65, 2.462, 11.388], [3.884, 12.35, 8.374]]}}, "structure_relaxed_by_dft": {"cubic_cell_side_angstrom": 15.064, "positions_angstrom": {"S": [[11.358, 5.762, 9.302], [0.512, 11.35, 3.587], [2.287, 2.708, 1.288], [13.191, 10.509, 13.34], [3.425, 1.885, 5.243], [8.201, 12.425, 8.655], [9.75, 11.243, 14.077], [11.259, 14.206, 9.718], [6.177, 14.789, 6.759], [9.163, 13.208, 2.261], [2.641, 2.894, 8.261], [6.368, 7.906, 7.881], [9.649, 8.706, 8.944], [10.837, 11.377, 10.852], [9.483, 5.958, 2.185], [8.944, 9.351, 1.782], [14.569, 7.401, 13.428], [3.967, 0.607, 13.747]], "Si": [[4.572, 14.869, 8.213], [12.964, 8.533, 12.519], [2.871, 1.062, 7.155], [0.206, 3.05, 1.716], [4.885, 6.447, 8.446], [13.175, 6.841, 8.965], [7.758, 7.874, 9.524], [7.579, 13.245, 0.792], [4.217, 12.068, 14.683], [9.648, 9.605, 10.894], [2.208, 12.078, 2.508], [14.025, 5.53, 14.319], [1.862, 10.78, 5.168], [11.696, 10.822, 14.889], [7.982, 0.875, 7.042], [2.802, 3.657, 6.262], [11.347, 6.726, 1.42], [10.759, 1.219, 9.494], [10.374, 14.894, 1.634], [3.456, 14.532, 11.994], [10.511, 9.744, 5.299], [1.384, 12.871, 8.297], [9.374, 12.312, 6.864], [12.501, 3.945, 9.537], [8.059, 7.415, 1.505], [9.563, 12.957, 10.21], [3.092, 4.562, 0.592], [3.976, 14.304, 0.345], [11.056, 9.122, 1.415], [14.892, 5.353, 1.447], [9.002, 13.252, 13.98]], "Te": [[13.39, 12.589, 0.604], [12.093, 10.266, 3.412], [1.046, 0.041, 11.398], [1.847, 14.432, 1.691], [11.636, 11.232, 7.018], [0.5, 10.774, 7.29], [1.373, 7.117, 7.016], [5.524, 3.931, 0.572], [8.284, 1.506, 9.471], [6.106, 7.404, 3.071], [10.5, 7.264, 5.803], [5.997, 14.99, 1.694], [3.086, 5.305, 13.22], [7.757, 13.553, 11.858], [5.534, 5.062, 10.42], [0.762, 14.803, 6.836], [2.054, 6.458, 1.9], [7.35, 6.984, 14.143], [0.185, 12.689, 10.514], [2.408, 10.561, 0.511], [6.311, 11.046, 0.573], [14.646, 2.161, 3.981], [10.613, 0.059, 14.194], [8.22, 5.471, 10.123], [2.79, 7.536, 9.361], [15.015, 3.507, 13.115], [12.172, 2.267, 7.673], [8.189, 10.773, 5.251], [11.568, 5.152, 14.522], [7.163, 9.6, 11.284], [0.507, 4.392, 5.414], [12.624, 14.308, 2.643], [13.578, 9.033, 10.112], [7.976, 3.101, 5.817], [14.785, 5.014, 9.674], [9.839, 14.63, 5.95], [4.635, 7.522, 14.016], [10.357, 2.925, 4.46], [4.701, 5.347, 6.169], [13.936, 1.792, 15.039], [4.964, 0.86, 10.474], [2.899, 8.493, 5.16], [6.186, 4.602, 3.104], [4.006, 12.076, 12.164], [13.186, 7.529, 6.492], [13.192, 6.215, 3.089], [10.54, 7.885, 12.618], [9.598, 2.204, 1.926], [3.909, 12.051, 4.41], [11.636, 2.567, 11.461], [3.884, 12.463, 8.435]]}}, "run_times": ["melt and quench on a learned NEP in LAMMPS, and an anneal on PET-MAD-S 1.6, 6 runs (100 atoms): 732 to 1,312 s each on 4 vCPUs (AMD EPYC, Intel Xeon).", "r²SCAN+rVV10 relaxation in VASP, 6 runs (100 atoms): 425 to 2,415 s each on 16 vCPUs (AMD EPYC, Intel Xeon).", "r²SCAN response to a field in VASP, 4 runs (100 atoms): 1,675 to 6,295 s each on 16 vCPUs (AMD EPYC, Intel Xeon).", "r²SCAN+rVV10 force constants in VASP, 3 runs (100 atoms): 537 to 1,111 s each on 16 vCPUs (AMD EPYC, Intel Xeon).", "r²SCAN+rVV10 elastic constants in VASP, 6 runs (100 atoms): 930 to 1,919 s each on 16 vCPUs (AMD EPYC, Intel Xeon).", "HSE06 levels in VASP, 4 runs (100 atoms): 191 to 255 s each on 16 vCPUs (AMD EPYC, Intel Xeon).", "r²SCAN optical spectrum in VASP, 4 runs (100 atoms): 567 to 924 s each on 16 vCPUs (AMD EPYC, Intel Xeon)."]}